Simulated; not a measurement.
{"formula": "Na2BeO2", "space_group": "P2_1/c", "property": "band gap", "method": {"name": "HSE06, without phonons or spin–orbit coupling, but for the values that name the coupling", "program": "dft", "known_error": "In our tests on four oxides of alkali or alkaline-earth metals to which it gave over 4 eV, HSE06 was 1.0 to 1.7 eV narrower than the measured band gap."}, "notes": ["Coordinates of k are in the reciprocal axes of the conventional cell.", "In hindsight, the tests on four oxides probably overstate HSE06's error by about a fifth, since for Li₂O and CaO they set its indirect gap against a measured one that is probably direct. With its direct gaps for those two, HSE06 is about 0.8 to 1.35 eV too narrow.", "The remaining notes are on the crystal's structure and ground state.", "A measured crystal that otherwise matches it is reported with a distortion to a lower symmetry, which the calculated one lacks."], "caution": "The crystal's structure or ground state is in some doubt; see the notes after the results.", "values": {"band_gap_eV": 4.48, "gap_type": "indirect", "valence_top_at": "zone-boundary point k = (0.5, 0, 0)", "conduction_bottom_at": "Γ", "least_direct_gap_eV": 4.54, "least_direct_gap_at": "Γ", "band_gap_with_spin_orbit_eV": 4.48}, "structure": {"cell": {"a": 7.84, "b": 5.279, "c": 12.785, "beta": 118.4}, "sites": [["Na", "4e", 0.0729, 0.0516, 0.1257], ["Na", "4e", 0.1757, 0.5564, 0.2652], ["Na", "4e", 0.3539, 0.6689, 0.5343], ["Na", "4e", 0.4193, 0.1187, 0.6674], ["Be", "4e", 0.0896, 0.0428, 0.4609], ["Be", "4e", 0.2604, 0.1181, 0.3771], ["O", "4e", 0.1266, 0.6153, 0.8584], ["O", "4e", 0.1315, 0.6321, 0.0771], ["O", "4e", 0.2455, 0.2245, 0.977], ["O", "4e", 0.3623, 0.1916, 0.3062]], "relaxed_in": "r²SCAN", "starting_structure": "a measured one from the Crystallography Open Database"}, "ground_state": {"method": "r²SCAN", "program": "dft", "energy_above_hull_meV_per_atom": 0, "band_gap_eV": 3.51, "magnetic_order": "none"}, "notes_on_the_results": {"notes": ["Spin–orbit coupling doesn't change the gap in r²SCAN on this structure, and so is taken not to change HSE06's.", "The remaining notes are on the crystal's structure and ground state.", "The crystal's relaxation began in space group P2_1 with 40 atoms in the primitive cell, and ended within 0.03 Å of the higher symmetry of space group P2_1/c.", "Only estimates put some other structures of this formula higher, so one may still be lower. They rest partly on a stored DFT result in the DFT code's r²SCAN+rVV10, shifted by a fit to the scale of the DFT code's r²SCAN, and partly on a structure that a learned potential relaxed, and DFT didn't."]}, "run_times": {"this_property": ["HSE06 single point with band energies (40 atoms, 12 k-points, bands at 6 k-points): 45 s on 16 vCPUs (AMD EPYC).", "r²SCAN+SOC single point with band energies (40 atoms, 24 k-points, with a search for the band edges over many further k-points): 45 s on 16 vCPUs (AMD EPYC).", "Together these used 24 vCPU-minutes.", "Of these, the runs added for a study of the band edges with spin–orbit coupling (methods run: r²SCAN+SOC) used 12 vCPU-minutes.", "A calculation may also rest on runs that weren't added for it."]}}